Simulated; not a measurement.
{"formula": "Ca2NiSn8", "space_group": "P4/mmm", "property": "relaxed structure and formation energy", "method": {"name": "r²SCAN", "program": "dft", "known_error": "On alloys and other crystals with few anions or none in our tests, it missed measured formation enthalpies by 0.05 eV per atom and volumes by 1.5% on average. Its competing phases and elements may have used any of our builds. Put on one zero, their energies agreed within 0.13 meV per atom in nine of ten, but about one magnetic run in fifty ended in another state."}, "notes": ["A learned potential took the relaxation's first steps, and DFT finished it. No distortion of lower symmetry was looked for, except any that an order of spins or orbitals brings, so the crystal may be unstable against one.", "The values with spin–orbit coupling rest on a further run, with no atom moved. All the others leave it out.", "The hull is built from a list of measured and predicted phases of these elements, in the same method. Most of those were relaxed by a learned potential and then loosely by DFT, which in a few left the potential's cell as it was.", "In our tests the cohesive energies of 22 transition metals missed by 0.4 eV per atom on average, and a compound carries its elements' errors in proportion.", "The states at the Fermi level are averaged over about 0.1 eV.", "A label such as Sn1 counts that element's sites, in the structure's order.", "The formation energy is relative to fcc Ca, ferromagnetic fcc Ni and grey Sn.", "Our list of phases has no other structure of this formula, so none was compared.", "r²SCAN puts grey tin, the reference for Sn, about 0.1 eV per atom too far below white tin, the metal (against the real difference in Mehl et al., arXiv:2010.07168). So a metal's formation energy can be about 0.1 eV too high for each Sn atom, as our fit to measured intermetallics also finds, with a wide scatter. That changes its energy above the hull only where elemental Sn is a competing phase."], "structure": {"cell": {"a": 4.667, "c": 12.548}, "sites": [["Ca", "2g", 0, 0, 0.3085], ["Ni", "1a", 0, 0, 0], ["Sn", "2e", 0, 0.5, 0.5], ["Sn", "2h", 0.5, 0.5, 0.309], ["Sn", "4i", 0, 0.5, 0.1188]], "relaxed_in": "r²SCAN", "before_relaxation": {"source": "a calculated one from the Alexandria database", "space_group": "P4/mmm", "cell": {"a": 4.676, "c": 12.871}, "sites": [["Ca", "2g", 0, 0, 0.3079], ["Ni", "1a", 0, 0, 0], ["Sn", "2e", 0, 0.5, 0.5], ["Sn", "2h", 0.5, 0.5, 0.3092], ["Sn", "4i", 0, 0.5, 0.1182]]}}, "values": {"formation_energy_eV_per_atom": -0.241, "energy_above_hull_meV_per_atom": 97, "cohesive_energy_eV_per_atom": 3.41, "band_gap_eV": 0.0, "states_at_fermi_level_per_eV_per_atom": 0.36, "unenhanced_sommerfeld_coefficient_mJ_per_K2_per_mol_of_atoms": 0.85, "density_g_per_cm3": 6.61, "volume_Å3_per_atom": 24.85, "magnetic_order": "none", "formation_energy_with_spin_orbit_eV_per_atom": -0.24, "band_gap_with_spin_orbit_eV": 0.0, "states_at_fermi_level_with_spin_orbit_per_eV_per_atom": 0.37, "dimensions_of_bonding": 3, "is_polar": false, "nearest_neighbours_Å": {"Ni–Sn": 2.77, "Sn–Sn": 2.98, "Ca–Sn": 3.3}, "neighbours": {"Ca": "12 Sn (4 at 3.30, 4 at 3.33 and 4 at 3.35 Å) [cuboctahedron]", "Ni": "8 Sn at 2.77 Å [cube]", "Sn1": "8 Sn (4 at 3.30 and 4 at 3.35 Å) and 4 Ca at 3.35 Å", "Sn2": "4 Ca at 3.30 Å and 8 Sn (4 at 3.34 and 4 at 3.35 Å) [cuboctahedron]", "Sn3": "2 Ni at 2.77 Å, 7 Sn (1 at 2.98, 4 at 3.30 and 2 at 3.34 Å) and 2 Ca at 3.33 Å"}, "shortest_distances_of_other_pairs_Å": {"Ca–Ni": 3.87}, "lowest_mixture_of_other_formulas": [{"formula": "CaNiSn3", "space_group": "Cmmm", "share_of_atoms": 0.455, "formation_energy_eV_per_atom": -0.416, "structure_is_from": "Alexandria"}, {"formula": "CaSn2", "space_group": "R-3m", "share_of_atoms": 0.273, "formation_energy_eV_per_atom": -0.548, "structure_is_by_analogy": true}, {"formula": "Sn", "share_of_atoms": 0.273}], "energy_above_that_mixture_meV_per_atom": 97}, "notes_on_the_results": {"notes": ["The relaxed crystal is itself among the listed phases, one from Alexandria.", "No lower state came from starting with parallel or opposed spins."]}, "run_times": {"relaxation_and_ground_state": ["The learned potential PET-OMat, first guess at the structure, which DFT may not use (11 atoms): 15 s on 4 vCPUs (AMD EPYC).", "r²SCAN single point, 5 runs (11 atoms): from 12 s (128 k-points, light settings) to 18 s (324 k-points) on 4 vCPUs (AMD EPYC), summing to 77 s.", "r²SCAN single point, 3 runs (22 atoms, 64 k-points, spin-polarised, light settings): 10 to 14 s each on 16 vCPUs (AMD EPYC), summing to 37 s.", "r²SCAN relaxation (11 atoms, 128 k-points, 4 steps): 11 s on 16 vCPUs (AMD EPYC).", "r²SCAN single point with band energies (11 atoms, 196 k-points, bands at 103 k-points): 13 s on 16 vCPUs (AMD EPYC).", "r²SCAN single point with density of states (11 atoms, 72 k-points, 576-point k-mesh for the density of states): 23 s on 4 vCPUs (AMD EPYC).", "r²SCAN+SOC single point with density of states (11 atoms, 72 k-points, 576-point k-mesh for the density of states): 26 s on 16 vCPUs (AMD EPYC).", "Together these used 31 vCPU-minutes."]}}